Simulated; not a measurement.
{"formula": "LaTc2Al2B", "space_group": "P4/mmm", "property": "magnetic ground state among collinear orders", "method": {"name": "r²SCAN", "program": "dft", "known_error": "On metals with no moment on V to Ni or in an f shell in our tests, it told rightly whether a magnet has a net moment or is an antiferromagnet in 4 of 7, gave moments to 7 of 18 that have no magnetic order, and made weak magnets' moments several times too large. Its competing phases and elements may have used any of our builds. Put on one zero, their energies agreed within 0.13 meV per atom in nine of ten, but about one magnetic run in fifty ended in another state."}, "notes": ["The moments are spins alone, and a site's is that within a sphere whose radius is about 0.4 of its atom's shortest bond."], "caution": "Some of these results are doubtful; see the notes after them.", "structure": {"cell": {"a": 4.275, "c": 5.696}, "sites": [["La", "1a", 0, 0, 0], ["Tc", "2e", 0, 0.5, 0.5], ["Al", "2h", 0.5, 0.5, 0.2471], ["B", "1b", 0, 0, 0.5]], "relaxed_in": "r²SCAN", "starting_structure": "a calculated one from the Alexandria database"}, "values": {"magnetic_order": "ferromagnetic", "kind_of_order_is_decided_in_this_method": false, "net_moment_μB_per_formula_unit": 0.22, "magnetisation_T": 0.025, "site_moments_μB": {"Tc": 0.11}, "spin_polarisation_at_fermi_level_percent": -2, "list_of_orders": [{"order": "parallel spins", "energy_meV_per_magnetic_atom": 0}, {"order": "no moments", "energy_meV_per_magnetic_atom": 1.3}]}, "ground_state": {"method": "r²SCAN", "program": "dft", "energy_above_hull_meV_per_atom": 1}, "notes_on_the_results": {"notes": ["By their coarse meshes of k-points, the list's energies can be several meV off.", "The polarisation is averaged over about 0.1 eV, and is negative since it favours the minority spin.", "The magnetic order is undecided, since the lowest states are too close to rank with confidence. The values are for one of them. DFT often gives a metal weak moments that the real one lacks, so this one's may not be real.", "No state is clearly lower than this one, of those found from seven collinear starts. The list's distances and energies, per Tc, are from rougher runs with fewer k-points, on the structure relaxed from parallel spins. With the full k-points, and relaxed only where that promised a gain, the best other state lies 0.5 meV per Tc higher. One rougher run, whose opposed spins are slight within the atomic spheres, ended 0.2 meV per Tc below parallel spins, and isn't counted among the other states."]}}